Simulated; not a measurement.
{"formula": "Cu6Ag", "space_group": "Immm", "property": "Bader charges", "method": {"name": "r²SCAN, with Bader's analysis of the density", "program": "our DFT code", "known_error": "In our tests on over 100 crystals, our DFT code's and VASP's mean charges of an element differed by 0.01 e in the median, and by about 0.3 e at most, in perchlorates, where our DFT code's match a calculation with all the electrons."}, "notes": ["A Bader charge is not an oxidation state: in a salt it's usually smaller, and in an alloy it also counts how the atoms share the space.", "Our own script averages the atoms' charges, and gives any maximum of the density on a bond between two like atoms of a non-metal or metalloid to those atoms.", "Electrons between the atoms, as in an electride, count as an atom's unless the density has a maximum there."], "structure": {"cell": {"a": 2.638, "b": 3.479, "c": 18.807}, "sites": [["Cu", "4i", 0, 0, 0.1485], ["Cu", "4i", 0, 0, 0.2835], ["Cu", "4i", 0, 0, 0.4172], ["Ag", "2a", 0, 0, 0]], "relaxed_in": "r²SCAN", "starting_structure": "a calculated one from the Open Quantum Materials Database"}, "values": {"mean_charges_e": {"Cu": 0.02, "Ag": -0.12}, "mean_basin_volumes_Å3": {"Cu": 11.7, "Ag": 15.9}}, "ground_state": {"method": "r²SCAN", "program": "our DFT code", "energy_above_hull_meV_per_atom": 57, "magnetic_order": "none"}, "run_times": {"this_property": ["Our DFT code, r²SCAN single point with Bader charges (7 atoms, 1,152 k-points): 41 s on 4 vCPUs (AMD EPYC)."]}}